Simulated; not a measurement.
{"formula": "Zr2Pt2AlBi", "space_group": "I-42d", "property": "Raman spectrum", "method": {"name": "harmonic modes at Γ, from force constants, Born charges and Raman tensors by perturbation theory in r²SCAN, with Placzek's formula for a powder's areas at 532 nm and 300 K, off resonance", "program": "The DFT code, with our own scripts for the modes, their symmetries and their areas", "known_error": "In our tests on 40 insulators, half of 110 measured Raman lines were met within 1.4%, and nine in ten within 7%; the line of largest area was the one that is measured strongest in 8 of 10 crystals (whose spectra we took from memory), and no efficiency was set against a measured one."}, "notes": ["Strongest means of largest area. Widths aren't calculated, and a narrow line may stand taller.", "Only a few kinds of bond are examined in naming a mode's motion, so it may also stretch others.", "Polar modes are given at their transverse frequencies, with only the Raman area that is scattered within about 15 cm⁻¹ of those. Their longitudinal and oblique waves scatter at other frequencies, and are left out of the lines, the total and the shares.", "The vibrations are calculated without spin–orbit coupling, which can shift them with such heavy atoms.", "Stability away from Γ wasn't calculated.", "The remaining notes are on the crystal's structure and ground state.", "In an intermetallic compound, boride, carbide or silicide of a transition metal, the gap in r²SCAN can be too wide as well as too narrow.", "With spin–orbit coupling a gap in r²SCAN is usually too narrow, so it needn't be nearer the real one than the gap without."], "caution": "Some of these results are doubtful; see the notes after them.", "structure": {"cell": {"a": 6.366, "c": 12.704}, "sites": [["Zr", "8c", 0, 0, 0.2454], ["Pt", "8d", 0.2289, 0.25, 0.125], ["Al", "4a", 0, 0, 0], ["Bi", "4b", 0, 0, 0.5]], "relaxed_in": "r²SCAN", "starting_structure": "a calculated one from the Open Quantum Materials Database"}, "values": {"lines_allowed_by_symmetry": 20, "strongest_line_cm-1": 115, "strongest_line_percent_of_area": 30, "strongest_line_efficiency_1e-9_per_cm_per_sr": 3900, "total_efficiency_1e-9_per_cm_per_sr": 13000, "lines": [{"frequency_cm-1": 82, "symmetry": "E", "area_percent_of_strongest": 4, "kinetic_energy_and_motion": "Bi 55%, Pt 33%"}, {"frequency_cm-1": 85, "symmetry": "B1", "area_percent_of_strongest": "<1", "kinetic_energy_and_motion": "Bi 68%, Pt 20%"}, {"frequency_cm-1": 97, "symmetry": "E", "area_percent_of_strongest": 6, "kinetic_energy_and_motion": "Pt 84%"}, {"frequency_cm-1": 103, "symmetry": "B2", "area_percent_of_strongest": 2, "kinetic_energy_and_motion": "Pt 61%, Bi 38%"}, {"frequency_cm-1": 114, "symmetry": "E", "area_percent_of_strongest": "<1", "kinetic_energy_and_motion": "Pt 58%, Bi 21%, Zr 20%; stretches Pt–Bi"}, {"frequency_cm-1": 115, "symmetry": "A1", "area_percent_of_strongest": 100, "kinetic_energy_and_motion": "Pt 95%"}, {"frequency_cm-1": 117, "symmetry": "E", "area_percent_of_strongest": 6, "kinetic_energy_and_motion": "Bi 53%, Zr 28%, Pt 16%; stretches Pt–Bi"}, {"frequency_cm-1": 141, "symmetry": "B1", "area_percent_of_strongest": "<1", "kinetic_energy_and_motion": "Pt 80%, Bi 16%; stretches Pt–Bi"}, {"frequency_cm-1": 144, "symmetry": "B2", "area_percent_of_strongest": 2, "kinetic_energy_and_motion": "Pt 53%, Bi 36%; stretches Pt–Bi"}, {"frequency_cm-1": 153, "symmetry": "E", "area_percent_of_strongest": 21, "kinetic_energy_and_motion": "Zr 77%, Al 15%"}, {"frequency_cm-1": 171, "symmetry": "E", "area_percent_of_strongest": 15, "kinetic_energy_and_motion": "Zr 48%, Pt 33%"}, {"frequency_cm-1": 178, "symmetry": "B1", "area_percent_of_strongest": "<1", "kinetic_energy_and_motion": "Zr 70%, Al 15%"}, {"frequency_cm-1": 190, "symmetry": "B2", "area_percent_of_strongest": 35, "kinetic_energy_and_motion": "Zr 58%, Pt 37%"}, {"frequency_cm-1": 196, "symmetry": "A1", "area_percent_of_strongest": 34, "kinetic_energy_and_motion": "Zr 95%"}, {"frequency_cm-1": 206, "symmetry": "E", "area_percent_of_strongest": 62, "kinetic_energy_and_motion": "Zr 78%"}, {"frequency_cm-1": 215, "symmetry": "E", "area_percent_of_strongest": 16, "kinetic_energy_and_motion": "Zr 75%"}, {"frequency_cm-1": 272, "symmetry": "E", "area_percent_of_strongest": 10, "kinetic_energy_and_motion": "Al 86%"}, {"frequency_cm-1": 279, "symmetry": "B2", "area_percent_of_strongest": 16, "kinetic_energy_and_motion": "Al 91%"}, {"frequency_cm-1": 290, "symmetry": "E", "area_percent_of_strongest": 6, "kinetic_energy_and_motion": "Al 75%, Zr 23%"}, {"frequency_cm-1": 301, "symmetry": "B1", "area_percent_of_strongest": "<1", "kinetic_energy_and_motion": "Al 83%, Zr 16%"}], "optical_modes_by_where_symmetry_allows_them": {"Raman": "2A1 + 4B1", "Raman and infrared": "4B2 + 10E", "neither Raman nor infrared": "3A2"}, "mean_electronic_permittivity": 17.32}, "ground_state": {"method": "r²SCAN", "program": "dft", "energy_above_hull_meV_per_atom": 0, "magnetic_order": "none"}, "notes_on_the_results": {"notes": ["In the vibration at 115 cm⁻¹, with the largest move of an atom taken as 0.1 Å, the first-order changes of length include −0.04 to +0.04 Å for Zr–Pt (2.65 to 2.87 Å long), −0.05 Å for Pt–Al (2.68 Å long) and +0.06 Å for Pt–Bi (2.83 Å long).", "With a least direct gap of only 1.10 eV in r²SCAN, the Raman strengths are rough, and in our test a gap of 1.2 eV gave ZnO the wrong strongest line. They grow fast as a gap narrows, so any error in the gap shows in them, and a laser of 2.33 eV that is near the real gap, or above it, gives other strengths, by resonance."]}, "run_times": {"this_property": ["r²SCAN DFPT Γ-point phonons, permittivity and Born charges with their ground state (12 atoms, 5×5×5 k-mesh, further k-points of its own for the field's response): 93 s on 16 vCPUs (AMD EPYC).", "r²SCAN DFPT Raman tensors and χ⁽²⁾ with their ground state (12 atoms, 4×4×4 k-mesh, 7×7×7 k-mesh for the density and further k-points of its own for the field's response): 7.9 min on 16 vCPUs (Intel Xeon).", "Together these used 2.5 vCPU-hours."]}}